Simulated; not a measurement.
{"step": "RhO(EtCp)* → Rh(EtCp)* + O*", "abbreviations": {"EtCp": "ethylcyclopentadienyl, C7H9"}, "face": "Rh(100)", "about": "Part of a network of reactions for the thermal atomic layer deposition of Rh on itself. The slab was cut from the crystal at rev-vdW-DF2's lattice (a = 3.811 Å), and is 7.6 Å thick, with its lowest 60% of atoms held. In rev-vdW-DF2 its surface energy is 14% above that of the lowest face that was tried, (111). In rev-vdW-DF2's tests of this slab with Cl, CO and an adatom, a finer k-mesh than the energies' moved an energy of adsorption by up to 0.01 eV (0.6%), a wider cell (where the site was the same) by 0.007 eV (0.4%), and more held layers by 0.02 eV (1.1%), where the percentages are of those energies' mean size.", "method": "Plane-wave PAW DFT in our DFT code. rev-vdW-DF2 made the structures and vibrations, from starts that learned potentials proposed, and r²SCAN+rVV10, optB88-vdW and RPBE are single points on those structures. optB88-vdW is close kin to rev-vdW-DF2, so their agreement shows little, and RPBE has no dispersion, so it binds large fragments too weakly. A star marks what is adsorbed. Each fragment is alone in its cell on a clean face, where a film that grows is crowded and rough. Energies are electronic, with no zero-point energy unless they say so. The slab is Rh80, with its lowest 48 atoms held, in a cell of 1.16 nm² by 25 Å, with a dipole correction. Its k-mesh is 2×2 shifted for structures and 3×3 for energies, which are extrapolated from a Gaussian smearing of 0.2 eV. Each energy had a search for lower electronic states. rev-vdW-DF2's also tested for a magnet, and the other methods have spin only where it found one. Wavenumbers are with the slab held still, so by the reduced mass the stretch of a bond to one of its atoms is too low, by up to about half where that atom is much the lighter. Reactants and products are each at their lowest found, and apart, from runs that aren't among those timed here. Atoms count as bonded within 1.22 times the sum of their covalent radii plus 0.1 Å, and hollows of different stacking aren't told apart.", "search": "The learned potential PET-MAD began 18 scans and 40 guesses with the bonds half made, and refined the lowest, which it also tried at 24 other places. Another learned potential climbed from 32 copies of the lowest tops. DFT tried 3 of the lowest paths, and a lower one may exist. Moves between sites and conformers are taken to be faster than the step. One calculator jumped between all these structures, which is the likely cause of any warning on its trajectory's energy.", "known_errors": ["Against 15 barriers of small molecules on Ru, Rh, Ir and NiAl, derived from measurements (three are those of functionals that match molecular beams, one of them RPBE), the mean absolute error was 0.41 eV (46% of the mean size) in rev-vdW-DF2, 0.50 (55%) in r²SCAN+rVV10, 0.35 (39%) in optB88-vdW and 0.16 (18%) in RPBE. On average rev-vdW-DF2 put the 7 from the gas 0.56 eV (77%) too low, the 5 splittings on the surface 0.29 eV (31%) too low and the 3 recombinations 0.28 eV (22%) too high. In rev-vdW-DF2, 29 differences between them of over 0.2 eV (0.87 on average) were 58% off, and 86% had the right sign. So rev-vdW-DF2 missed our pass mark (0.2 eV and 25%, with differences under 50% off and 85% right in sign). RPBE met it. Trends between faces are barely tested. No measured case had a halogen, a precursor or a large ligand, or was on Mo or a silicide.", "In all 26 whole reactions that were checked against tabulated enthalpies (of metal halides, carbonyls and RuO₄), all four methods put the way from the gaseous precursor to the film too far uphill, by a mean 1.6 to 1.9 eV a molecule (47% to 57% of the mean size). Their spread doesn't show this error, and how it's shared among the steps is unknown.", "A random 162 steps were searched again on PET-MAD alone, about three times as hard and from another seed. In rev-vdW-DF2 its top was over 0.1 eV lower (about 14% of a typical barrier) in 24, and that much higher in 11. Only 10 of the lower ones were converged saddles that lead to the products, and those were at most 0.5 eV lower.", "As a test of the program alone, VASP made r²SCAN+rVV10 single points on the same structures for 1099 steps of smaller fragments without spin. Its barriers differed from our DFT code's by a mean 0.004 eV (0.6% of their mean size), and by at most 0.03."], "outcome": "The top is a saddle that was converged on DFT's forces, with a negative curvature along its mode. DFT relaxations from its two sides gave the structures before and after it. Those could stop at 0.05 eV/Å, so either may be a shelf and no true minimum.", "top_above_the_reactants_eV": {"rev-vdW-DF2": 0.37, "r²SCAN+rVV10": 0.34, "optB88-vdW": 0.36, "RPBE": 0.46, "range": "0.12 eV, 31% of their mean size (0.03 eV without RPBE)"}, "reaction_energy_eV": {"rev-vdW-DF2": -0.08, "r²SCAN+rVV10": -0.08, "optB88-vdW": -0.17, "RPBE": -0.73, "range": "0.65 eV, 245% of their mean size (0.09 eV without RPBE)", "signs": "agree"}, "rates": {"about": "By transition-state theory, at kT/h over the highest in free energy of the top and the two sides, with no tunnelling, diffusion or count of equivalent paths. Where two fragments meet, a constant is per site, and is to be multiplied by both coverages. The adsorbate's atoms vibrate harmonically on a rigid slab, with imaginary modes and those under 50 cm⁻¹ raised to that, which understates the entropy of what is loosely bound.", "°C": [200, 300, 400], "forward": {"rev-vdW-DF2_zero_point_change_to_the_top_eV": -0.02, "rev-vdW-DF2_prefactor_over_the_top_at_300_°C_per_s": "2.8e+12", "log10_rate_constant_per_s": {"rev-vdW-DF2": [8.7, 9.4, 9.9], "r²SCAN+rVV10": [9.1, 9.7, 10.1], "optB88-vdW": [8.8, 9.5, 9.9], "RPBE": [7.8, 8.6, 9.2], "range": [1.3, 1.1, 0.9], "range_without_RPBE": [0.4, 0.3, 0.2]}}, "backward": {"rev-vdW-DF2_zero_point_change_to_the_top_eV": -0.12, "rev-vdW-DF2_prefactor_over_the_top_at_300_°C_per_s": "4.6e+11", "log10_rate_constant_per_s": {"rev-vdW-DF2": [8.1, 8.8, 9.2], "r²SCAN+rVV10": [8.5, 9.1, 9.5], "optB88-vdW": [7.3, 8.0, 8.6], "RPBE": [0.3, 2.3, 3.7], "range": [8.2, 6.8, 5.8], "range_without_RPBE": [1.2, 1.1, 0.9]}}}, "in_rev-vdW-DF2": {"apart": {"RhO(EtCp)*": "Rh to 4 Rh; C to 1 Rh (×5); O to 1 Rh", "Rh(EtCp)*": "Rh to 4 Rh", "O*": "O to 4 Rh"}, "along_the_path": {"before": {"eV_against_the_top_on_the_structures_mesh": -0.17, "parting_Rh1–O18_Å": 2.01, "bonded": "Rh to 4 Rh; C to 1 Rh (×4); O to 2 Rh"}, "top": {"eV_against_the_top_on_the_structures_mesh": 0.0, "parting_Rh1–O18_Å": 2.81, "bonded": "Rh to 4 Rh; C to 1 Rh (×4); O to 2 Rh"}, "after": {"eV_against_the_top_on_the_structures_mesh": -0.1, "parting_Rh1–O18_Å": 3.6, "bonded": "Rh to 4 Rh; C to 1 Rh (×4); O to 2 Rh"}}, "at_the_top": {"bonds_to_the_slab_Å": {"Rh1–Rh(s)": [2.48, 2.49, 2.68, 2.68], "C9–Rh(s)": [2.29], "C12–Rh(s)": [2.22], "C14–Rh(s)": [2.11], "C16–Rh(s)": [2.12], "O18–Rh(s)": [2.0, 2.01]}, "own_bonds_Å": {"C2–C6": 1.52, "C6–C9": 1.52, "Rh1–C10": 2.02, "C9–C10": 1.49, "C10–C12": 1.48, "C12–C14": 1.47, "C9–C16": 1.48, "C14–C16": 1.48}, "bader_charge_e": -0.93, "bader_charges_e": {"Rh1": 0.11, "C2": 0.02, "C6": 0.05, "C9": -0.08, "C10": -0.11, "C12": -0.09, "C14": -0.1, "C16": -0.1, "O18": -0.81}, "work_function_eV": {"clean": 5.37, "with_it": 4.41}, "d_band_centre_of_the_bonded_atoms_when_clean_eV": -1.69, "largest_move_of_a_slab_atom_Å": 0.23, "wavenumbers_cm-1": "54i 57 77 99 106 135 155 158 186 232 246 292 311 344 390 410 450 493 579 613 726 743 752 771 817 854 884 911 939 958 996 1015 1040 1091 1143 1197 1235 1248 1271 1302 1312 1328 1379 1409 1429 2654 2707 2874 2927 2975 2995 3012 3022 3058", "structure_Å": "Rh1 0.00 0.00 1.74; C2 3.51 3.51 3.12; H3 3.20 4.38 3.71; H4 4.46 3.13 3.53; H5 3.73 3.89 2.09; C6 2.42 2.45 3.10; H7 1.46 2.91 2.78; H8 2.25 2.11 4.14; C9 2.69 1.21 2.27; C10 1.86 0.00 2.52; H11 1.28 -0.03 3.49; C12 2.66 -1.19 2.17; H13 2.45 -2.16 2.63; C14 4.05 -0.75 2.00; H15 4.87 -1.31 2.48; C16 4.06 0.73 2.03; H17 4.91 1.24 2.51; O18 -2.76 -0.03 1.18; Rh(s) -1.05 1.42 -0.01; Rh(s) -1.07 -1.42 0.00; Rh(s) 1.70 1.40 0.21; Rh(s) 1.68 -1.40 0.18; Rh(s) 4.35 -1.35 0.00; Rh(s) 4.36 1.32 0.02; Rh(s) -3.70 1.35 0.05; Rh(s) -3.72 -1.37 0.05"}}, "doubts": ["Some of these results are doubtful; see the notes after them."], "notes_on_the_results": {"doubts": ["RhO(EtCp)* is 0.13 eV higher in rev-vdW-DF2 in the lowest pose found with no bond past the usual limit."]}, "run_times": ["a search for a fragment's poses with the learned potential PET-MAD (98 atoms): 851 s on 16 vCPUs (AMD EPYC).", "a search for a step's saddles with the learned potential PET-MAD (98 atoms): 959 s on 16 vCPUs (AMD EPYC).", "rev-vdW-DF2 search for a saddle and its ends in our DFT code, with the learned potential PET-MAD choosing the steps, 2 runs (98 atoms): 1,108 to 1,703 s each on 16 vCPUs (Intel Xeon).", "rev-vdW-DF2 relaxation of a slab in our DFT code (80 atoms): 67 s on 16 vCPUs (Intel Xeon).", "rev-vdW-DF2 single point on a slab in our DFT code, with a search for lower electronic states, 3 runs (80 to 98 atoms): 36 to 540 s each on 16 vCPUs (AMD EPYC).", "r²SCAN+rVV10 single point on a slab in our DFT code, with a search for lower electronic states, 2 runs (80 to 98 atoms): 157 to 297 s each on 16 vCPUs (AMD EPYC, Intel Xeon).", "optB88-vdW single point on a slab in our DFT code, with a search for lower electronic states, 2 runs (80 to 98 atoms): 112 to 129 s each on 16 vCPUs (Intel Xeon).", "RPBE single point on a slab in our DFT code, with a search for lower electronic states, 2 runs (80 to 98 atoms): 120 to 153 s each on 16 vCPUs (Intel Xeon).", "searches for saddles and their ends with a learned potential, and not DFT (98 atoms): 18 s on one shared H100.", "rev-vdW-DF2 force constants of an adsorbate by finite differences in our DFT code, 3 runs (98 atoms): 972 to 1,374 s each on 16 vCPUs (AMD EPYC, Intel Xeon)."]}